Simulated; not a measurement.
{"formula": "C22H20F4I2N4O2", "space_group": "P-1", "property": "orbital make-up of the electronic states", "method": {"name": "r²SCAN+rVV10, with Löwdin's projections of the states", "program": "our DFT code", "known_error": "In our tests on 61 crystals, our DFT code and VASP agreed within 0.05 eV on a centre and 1 point on a share nine times in ten, but another choice of orbitals often changes a share by 10 to 60% of itself, and typically moves a centre by 0.1 eV, or by 0.3 for an early metal's d and 0.7 for a metal's p."}, "notes": ["Our DFT code projects the states on free atoms' orbitals, made orthogonal by Löwdin's method, and our own script averages over energy, so counts and shares are approximate.", "A shell's centre is the mean energy of the middle 80% of its filled states, over all its element's atoms, and its marks are the means around their 10% and 90% points. Its count includes its share of the bonds, so a formally empty shell has one too.", "Energies are from the valence-band top, and states are counted down to −12 eV. A shell may have gaps between its marks, so its centre is a mean and needn't be a level. Weight in a distant band can pull a mark far out, and the centre too.", "The shares of the highest filled and the lowest empty state are means over any states that are degenerate with them. Those within 0.3 eV can differ, since a flatter band nearby can outweigh that state.", "The rest of the states lies in shells that aren't named, such as most elements' outer s, or in no orbital, as between the atoms.", "These states are calculated without spin–orbit coupling, which would split I 5p.", "The remaining notes are on the crystal's structure and ground state.", "In a crystal of molecules, the gap in r²SCAN+rVV10 was typically 35 to 45% narrower than by G₀W₀ in our tests."], "caution": "Some of these results are doubtful; see the notes after them.", "structure": {"cell": {"a": 4.834, "b": 9.37, "c": 12.898, "alpha": 104.84, "beta": 98.61, "gamma": 90.89}, "sites": [["C", "2i", 0.0045, 0.0158, 0.1086], ["C", "2i", 0.022, 0.3391, 0.6548], ["C", "2i", 0.0798, 0.5662, 0.7935], ["C", "2i", 0.096, 0.496, 0.1523], ["C", "2i", 0.1392, 0.4831, 0.694], ["C", "2i", 0.1535, 0.7135, 0.2858], ["C", "2i", 0.1867, 0.0883, 0.9638], ["C", "2i", 0.188, 0.1013, 0.0733], ["C", "2i", 0.2695, 0.9319, 0.5901], ["C", "2i", 0.3208, 0.5464, 0.6301], ["C", "2i", 0.3968, 0.7884, 0.5968], ["H", "2i", 0.0683, 0.2694, 0.579], ["H", "2i", 0.023, 0.7115, 0.622], ["H", "2i", 0.0441, 0.9271, 0.5896], ["H", "2i", 0.1463, 0.434, 0.0746], ["H", "2i", 0.1687, 0.6781, 0.8285], ["H", "2i", 0.2487, 0.8252, 0.3144], ["H", "2i", 0.3184, 0.469, 0.5503], ["H", "2i", 0.3157, 0.9607, 0.5176], ["H", "2i", 0.3659, 1.0186, 0.6611], ["H", "2i", 0.4615, 0.4379, 0.3287], ["O", "2i", 0.3585, 0.2357, 0.4173], ["N", "2i", 0.2144, 0.6327, 0.1916], ["N", "2i", 0.2282, 0.6898, 0.6201], ["I", "2i", 0.4502, 0.223, 0.9066], ["F", "2i", 0.025, 0.032, 0.2157], ["F", "2i", 0.3754, 0.1941, 0.1487]], "relaxed_in": "r²SCAN+rVV10", "starting_structure": "a measured one from the Crystallography Open Database"}, "values": {"filled_shells": {"C 2p": {"electrons_per_atom": 2.6, "centre_eV": -5.24, "lower_mark_eV": -9.5, "upper_mark_eV": -1.4}, "H 1s": {"electrons_per_atom": 0.6, "centre_eV": -5.69, "lower_mark_eV": -9.6, "upper_mark_eV": -2.9}, "O 2p": {"electrons_per_atom": 4.7, "centre_eV": -2.95, "lower_mark_eV": -6.8, "upper_mark_eV": -0.7}, "N 2p": {"electrons_per_atom": 3.6, "centre_eV": -4.67, "lower_mark_eV": -10.0, "upper_mark_eV": -0.9}, "I 5p": {"electrons_per_atom": 4.8, "centre_eV": -1.67, "lower_mark_eV": -4.7, "upper_mark_eV": -0.4}, "F 2p": {"electrons_per_atom": 5.2, "centre_eV": -6.38, "lower_mark_eV": -9.5, "upper_mark_eV": -3.6}}, "shares_within_0.3_eV_of_the_valence_band_top_percent": {"I 5p": 53, "C 2p": 39, "F 2p": 5, "N 2p": 1, "the rest": 1}, "shares_within_0.3_eV_of_the_conduction_band_bottom_percent": {"C 2p": 67, "N 2p": 20, "H 1s": 2, "I 5p": 2, "F 2p": 1, "the rest": 7}, "shares_of_the_highest_filled_state_percent": {"I 5p": 50, "C 2p": 42, "F 2p": 6, "N 2p": 1, "the rest": 1}, "shares_of_the_lowest_empty_state_percent": {"C 2p": 63, "N 2p": 21, "I 5p": 4, "H 1s": 2, "F 2p": 1, "the rest": 8}}, "ground_state": {"method": "r²SCAN+rVV10", "program": "our DFT code", "energy_above_hull_meV_per_atom": 310, "magnetic_order": "none"}, "notes_on_the_results": {"notes": ["What a shell has below the lowest energy that is counted, as in the 2s bands of N, O and F, is left out, so its count can be short. That limit may run through a band here, so the marks and centres of N 2p may depend on it.", "The remaining notes are on the crystal's structure and ground state.", "Its volume ends 5% smaller than in the measured structure from which it began. The calculation leaves out thermal and zero-point expansion."]}, "run_times": {"this_property": ["Our DFT code, r²SCAN+rVV10 single point with density of states (54 atoms, 54 k-points, 360-point k-mesh for the density of states): 91 s on 16 vCPUs (AMD EPYC)."]}}